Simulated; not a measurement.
{"formula": "HoPt2In", "space_group": "P6_3/mmc", "property": "plasma frequency and Fermi velocity", "method": {"name": "r²SCAN", "program": "Our DFT code and BoltzTraP2 26.3.1", "known_error": "In our tests on 28 metals, its plasma frequencies missed the measured ones by 13% in the median and were mostly too high, most of all in the magnets Fe and FeSn, at 1.7 and 2.6 times the measured."}, "notes": ["BoltzTraP2 interpolated the bands from 135 irreducible k-points. The sums over the Fermi surface are at 300 K, without spin–orbit coupling. The plasma frequency is Drude's, unscreened. All electrons are taken to have one mean free path λ, which isn't calculated. Correlations that make electrons heavier are left out.", "The remaining notes are on the crystal's structure and ground state.", "Ho is calculated as trivalent, with its 4f electrons held in the core, so their moment and levels are left out. Its PAW file is pslibrary's, regenerated with an added f projector that was set by agreement with VASP.", "The ground state's values with spin–orbit coupling are our DFT code's without it, plus the changes that VASP finds in r²SCAN, since our DFT code can't add it with our PAW files that hold 4f electrons in the core."], "values": {"plasma_frequency_eV": 4.9, "rms_fermi_velocity_1e5_m_per_s": 5.73, "resistivity_times_mean_free_path_1e-16_ohm_m2": 13.4, "lowest_plasma_frequency_eV": 4.5, "highest_plasma_frequency_eV": 5.08, "resistivity_times_mean_free_path_along_best_axis_1e-16_ohm_m2": 12.4, "resistivity_times_mean_free_path_along_worst_axis_1e-16_ohm_m2": 16.1}, "structure": {"cell": {"a": 4.532, "c": 8.964}, "sites": [["Ho", "2c", "1/3", "2/3", 0.25], ["Pt", "4f", "1/3", "2/3", 0.5917], ["In", "2a", 0, 0, 0]], "relaxed_in": "r²SCAN", "starting_structure": "a calculated one from the Open Quantum Materials Database"}, "ground_state": {"method": "r²SCAN", "program": "our DFT code", "energy_above_hull_meV_per_atom": 0, "magnetic_order_without_4f_moments": "none"}, "notes_on_the_results": {"notes": ["The plasma frequency is 5.08 eV in the ab plane and 4.50 along c, with a root mean square of 4.90. On their own k-mesh, these sums have 0.56 states per eV and atom at the Fermi level.", "The resistivity times λ is 12.4 × 10⁻¹⁶ Ω m² in the ab plane and 16.1 along c, with a harmonic mean of 13.4."]}, "run_times": {"this_property": ["Our DFT code, r²SCAN single point with band energies, 2 runs (8 atoms, 405 k-points): 16 s (bands at 56 k-points) and 22 s (bands at 135 k-points) on 4 vCPUs (AMD EPYC).", "Our DFT code, r²SCAN single point with band energies (8 atoms, 405 k-points, bands at 320 k-points): 12 s on 16 vCPUs (AMD EPYC).", "BoltzTraP2, band interpolation and Boltzmann transport, 2 runs (8 atoms, 5 bands): 8 s (56 irreducible k-points) and 10 s (135 irreducible k-points) on 4 vCPUs (AMD EPYC).", "Together these used 6.9 vCPU-minutes."]}}